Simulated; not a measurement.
{"formula": "TiCrC", "space_group": "P-62m", "property": "electric field gradients and quadrupole couplings", "method": {"name": "r²SCAN", "program": "dft", "known_error": "In our tests on 74 crystals, none a known magnet or with a U, 83 quadrupole couplings lay typically 10% from the measured ones, but small ones can be far off, and in four salts with nearly degenerate d orbitals Fe's Mössbauer splittings were mostly 1.6 to 3 times too large."}, "notes": ["The gradients are for atoms at rest. Vzz is the tensor's principal value of largest size. A coupling is the size of eQVzz/h, for the isotope's tabulated quadrupole moment Q (Stone, IAEA, INDC(NDS)-0833, 2021). A site's number counts its element's sites in the structure's order.", "The gradients are those of the magnetic state, whose order, uneven filling of the orbitals or slight distortion can give a site a gradient or an asymmetry that the structure's symmetry forbids. Where it makes a site's atoms differ, the largest is given. An NQR line leaves out the hyperfine field of that order, which would split it.", "The remaining notes are on the crystal's structure and ground state.", "r²SCAN can give a metal moments that are too large, or that the real one lacks, and can choose the wrong order."], "caution": "Some of these results are doubtful; see the notes after them.", "values": {"sites": {"Ti": {"Vzz_1e21_V_per_m2": -1.03, "asymmetry": 0.75, "Vzz_axis": "at right angles to c (towards a neighbouring C)", "isotope": "49Ti", "quadrupole_coupling_size_MHz": 6.12, "highest_NQR_line_MHz": 1.23}, "Cr": {"Vzz_1e21_V_per_m2": 2.83, "asymmetry": 0.03, "isotope": "53Cr", "quadrupole_coupling_size_MHz": 10.3, "highest_NQR_line_MHz": 5.14}, "C1": {"Vzz_1e21_V_per_m2": -0.46, "asymmetry": 0.0}, "C2": {"Vzz_1e21_V_per_m2": -0.56, "asymmetry": 0.0}}}, "structure": {"cell": {"a": 5.886, "c": 3.047}, "sites": [["Ti", "3f", 0.4095, 0, 0], ["Cr", "3g", 0.7516, 0, 0.5], ["C", "1a", 0, 0, 0], ["C", "2d", "1/3", "2/3", 0.5]], "relaxed_in": "r²SCAN", "starting_structure": "a guess, made by putting other elements into a known structure and scaling its cell"}, "ground_state": {"method": "r²SCAN", "program": "dft", "energy_above_hull_meV_per_atom": 300, "magnetic_order": "ferromagnetic"}, "notes_on_the_results": {"notes": ["At Cr, C1 and C2, a coarser mesh of k-points may change the gradient by up to a quarter, or by 0.04 × 10²¹ V/m² where it is small."]}, "run_times": {"this_property": ["r²SCAN single point with electric field gradients, 2 runs (9 atoms, spin-polarised): 25 s (2,541 k-points) and 75 s (5,292 k-points) on 16 vCPUs (AMD EPYC)."]}}